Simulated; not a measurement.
{"formula": "KAc(SeO3)2", "space_group": "R-3", "property": "electric field gradients and quadrupole couplings", "method": {"name": "r²SCAN", "program": "dft", "known_error": "In our tests on 74 crystals, 83 quadrupole couplings of various elements lay typically 10% from the measured ones, and within 25% four times in five, though small ones can be far off."}, "notes": ["The gradients are for atoms at rest. Vzz is the tensor's principal value of largest size. A coupling is the size of eQVzz/h, for the isotope's tabulated quadrupole moment Q (Stone, IAEA, INDC(NDS)-0833, 2021).", "We haven't compared a gradient at Ac with measurement, so the known error doesn't cover it.", "The values leave out spin–orbit coupling.", "The remaining notes are on the crystal's structure and ground state.", "The gap in r²SCAN is typically 20 to 30% too narrow, by our tests."], "structure": {"cell": {"a": 5.737, "c": 19.369}, "sites": [["K", "3a", 0, 0, 0], ["Ac", "3b", 0, 0, 0.5], ["Se", "6c", 0, 0, 0.28], ["O", "18f", 0.0213, 0.2791, 0.2433]], "relaxed_in": "r²SCAN", "starting_structure": "a calculated one from the Alexandria database"}, "values": {"sites": {"K": {"Vzz_1e21_V_per_m2": -1.84, "asymmetry": 0.0, "Vzz_axis": "along c", "isotope": "39K", "quadrupole_coupling_size_MHz": 2.69, "highest_NQR_line_MHz": 1.34}, "Ac": {"Vzz_1e21_V_per_m2": -3.07, "asymmetry": 0.0}, "Se": {"Vzz_1e21_V_per_m2": -34.9, "asymmetry": 0.0}, "O": {"Vzz_1e21_V_per_m2": 13.4, "asymmetry": 0.1, "isotope": "17O", "quadrupole_coupling_size_MHz": 8.29, "highest_NQR_line_MHz": 2.48}}}, "ground_state": {"method": "r²SCAN", "program": "dft", "energy_above_hull_meV_per_atom": 61, "magnetic_order": "none"}, "run_times": {"this_property": ["r²SCAN single point with electric field gradients (10 atoms, 245 k-points): 28 s on 4 vCPUs (Intel Xeon)."]}}